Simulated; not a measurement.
{"formula": "Fr3OsH7", "space_group": "Fmm2", "property": "band gap", "method": {"name": "HSE06, without phonons or spin–orbit coupling, but for the values that name the coupling", "program": "dft", "known_error": "In our tests on 13 compounds of Ru, Rh or Os without moments, to which it gave under 2.3 eV, HSE06's gap was always wider than the measured one, by 0.35 eV on average."}, "notes": ["If this gap lies between the filled and the empty d levels of Os, excitations within that shell can absorb light far below it.", "The change that spin–orbit coupling makes to the gap is from HSE06 made self-consistent with it.", "The remaining notes are on the crystal's structure and ground state.", "Nearly all the compounds of Fr from which the hull is built are copies of like elements' compounds, so a missing competing phase is likelier than usual."], "values": {"band_gap_eV": 2.96, "gap_type": "direct", "valence_top_at": "Γ", "conduction_bottom_at": "Γ", "least_direct_gap_eV": 2.96, "band_gap_with_spin_orbit_eV": 2.84, "least_direct_gap_with_spin_orbit_eV": 2.84}, "structure": {"cell": {"a": 9.196, "b": 9.986, "c": 9.042}, "sites": [["Fr", "4a", 0, 0, 0], ["Fr", "8b", 0.25, 0.25, 0.2411], ["Os", "4a", 0, 0, 0.4863], ["H", "4a", 0, 0, 0.6732], ["H", "8c", 0, 0.1738, 0.4867], ["H", "8d", 0.1041, 0, 0.3356], ["H", "8d", 0.1752, 0, 0.5397]], "relaxed_in": "r²SCAN", "starting_structure": "a guess, made by putting other elements into another crystal's structure, with its cell estimated from like compounds, by learned potentials and a fit to DFT's volumes"}, "ground_state": {"method": "r²SCAN", "program": "dft", "energy_above_hull_meV_per_atom": 0, "band_gap_eV": 2.25, "band_gap_with_spin_orbit_eV": 2.18, "magnetic_order": "none"}, "run_times": {"this_property": ["HSE06 single point with band energies (11 atoms, 4×4×4 k-mesh, bands at 1 k-point): 17 s on 16 vCPUs (Intel Xeon).", "HSE06 single point (11 atoms, 16 k-points): 8 s on 16 vCPUs (Intel Xeon).", "HSE06+SOC single point (11 atoms, 16 k-points): 5.3 min on 16 vCPUs (Intel Xeon).", "Together these used 92 vCPU-minutes."]}}